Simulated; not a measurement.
{"formula": "Ti2Ir5GaB2", "space_group": "P4/mbm", "property": "plasma frequency and Fermi velocity", "method": {"name": "r²SCAN", "program": "The DFT code and BoltzTraP2 26.3.1", "known_error": "In our tests on 28 metals, its plasma frequencies missed the measured ones by 13% in the median and were mostly too high, most of all in the magnets Fe and FeSn, at 1.7 and 2.6 times the measured."}, "notes": ["BoltzTraP2 interpolated the bands from 352 irreducible k-points. The sums over the Fermi surface are at 300 K, without spin–orbit coupling. The plasma frequency is Drude's, unscreened. All electrons are taken to have one mean free path λ, which isn't calculated. Correlations that make electrons heavier are left out.", "These are the figures of the magnetic order that is given, and can change much with that order."], "caution": "Some of these results are doubtful; see the notes after them.", "structure": {"cell": {"a": 9.142, "c": 3.079}, "sites": [["Ti", "4g", 0.1754, 0.6754, 0], ["Ir", "2c", 0, 0.5, 0.5], ["Ir", "8j", 0.0719, 0.2148, 0.5], ["Ga", "2a", 0, 0, 0], ["B", "4g", 0.3752, 0.8752, 0]], "relaxed_in": "r²SCAN", "starting_structure": "a calculated one from the Alexandria database"}, "values": {"plasma_frequency_eV": 3.47, "rms_fermi_velocity_1e5_m_per_s": 4.09, "resistivity_times_mean_free_path_1e-16_ohm_m2": 17.3, "lowest_plasma_frequency_eV": 1.25, "highest_plasma_frequency_eV": 5.74, "resistivity_times_mean_free_path_along_best_axis_1e-16_ohm_m2": 6.28, "resistivity_times_mean_free_path_along_worst_axis_1e-16_ohm_m2": 137}, "ground_state": {"method": "r²SCAN", "program": "dft", "energy_above_hull_meV_per_atom": 48, "magnetic_order": "antiferromagnetic"}, "notes_on_the_results": {"notes": ["The plasma frequency is 1.25 eV in the ab plane and 5.74 along c, with a root mean square of 3.47. On their own k-mesh, these sums have 0.35 states per eV and atom at the Fermi level.", "The resistivity times λ is 137 × 10⁻¹⁶ Ω m² in the ab plane and 6.28 along c, with a harmonic mean of 17.3.", "Its free electrons move almost only along one direction. Such a metal often opens a gap by a Peierls distortion, which needs a larger cell or less symmetry than the relaxation allows.", "The remaining notes are on the crystal's structure and ground state.", "DFT often gives a metal weak moments that the real one lacks, so this one's may not be real."]}, "run_times": {"this_property": ["r²SCAN single point with band energies, 5 runs (20 atoms, 352 k-points, spin-polarised): from 97 s (bands at 65 k-points) to 4.7 min (bands at 320 k-points) on 16 vCPUs, summing to 15 min.", "BoltzTraP2, band interpolation and Boltzmann transport, 3 runs (20 atoms, 22 bands): from 4 s (65 irreducible k-points) to 6 s (144 irreducible k-points) on 4 vCPUs (AMD EPYC), summing to 14 s.", "Together these used 4.0 vCPU-hours."]}}